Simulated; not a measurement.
{"formula": "CaSc2TiO6", "space_group": "R3", "property": "lattice thermal conductivity", "of": {"temperature_K": 300}, "method": {"name": "the phonons' Boltzmann equation with three-phonon, four-phonon and isotope scattering, and wave-like tunnelling between branches, on forces from r²SCAN", "program": "The DFT code, phono3py 4.13 and FourPhonon 1.3, with our own scripts for the force constants", "known_error": "In our test of r²SCAN near 300 K on 44 crystals that are bonded in three dimensions, it lay typically 13% above single crystals' measured values and 50% above polycrystals', and one in ten was off by a factor of 2."}, "notes": ["The crystal is taken as perfectly ordered, and any mixing of its elements on one kind of site, as in a solid solution, would usually lower the conductivity, and greatly if their masses differ widely.", "The conductivity is a mean over directions, for the perfect lattice as it is at 0 K, whether or not that survives to this temperature.", "The force constants were fitted to the forces in 142 randomly displaced supercells, with Born charges found by perturbation theory with r²SCAN.", "The strongest bonds set the cubic forces' share, which says little of a loosely held atom.", "The carriers' medians are weighted by the heat that each mode carries, and that of the free path needn't be the product of the other two. These medians follow whichever modes still carry the heat, so more scattering can raise them.", "Branches are counted from the lowest at each wavevector.", "The phonons' mesh has 1,089 wavevectors, and a listed mode's share of the heat is that of all its equivalent wavevectors together. The modes nearest Γ also stand for the longer waves that the mesh misses, so their shares, and those of the lowest frequencies, depend on the mesh.", "Tunnelling between branches is in the conductivity, and is left out of the shares of the heat and of the medians.", "An element's sites are numbered in the order in which the structure lists them.", "Wavevectors q are in the reciprocal axes of the conventional cell.", "The remaining notes are on the crystal's structure and ground state.", "In a wide-gap oxide of Ti, V, Nb, Ta, Mo or W, the gap in r²SCAN is typically 0 to 15% below the measured edge of absorption, by our tests."], "values": {"conductivity_W_per_m_K": 7.3, "conductivity_by_axis_W_per_m_K": {"a": 7.5, "b": 7.5, "c": 6.9}, "isotopically_pure_conductivity_W_per_m_K": 7.4, "conductivity_in_100_nm_grains_W_per_m_K": 4.7, "conductivity_by_axis_within_one_100_nm_grain_W_per_m_K": {"a": 4.7, "b": 4.7, "c": 4.5}, "frequency_below_which_heat_is_carried_in_100_nm_grains_cm-1": {"50%": 98, "90%": 238}, "percent_of_heat_by_the_lowest_three_branches_in_100_nm_grains": 74, "lattice_thermal_diffusivity_mm2_per_s": 2.7, "isochoric_heat_capacity_MJ_per_m3_K": 2.68, "heat_carriers": {"median_free_path_nm": 57, "median_speed_km_per_s": 4.4, "median_lifetime_ps": 9.7, "percent_of_heat_capacity_that_carries_half_the_heat": 0.43}, "frequency_below_which_heat_is_carried_cm-1": {"50%": 75, "90%": 193}, "percent_of_heat_by_frequency_cm-1": {"0 to 50": 23, "50 to 100": 47, "100 to 150": 14, "150 to 200": 7, "200 to 250": 4, "250 to 300": 2, "over 300": 3}, "percent_of_heat_by_branch": {"1": 24, "2": 33, "3": 26, "4": 4, "5": 3, "6": 2, "7 to 30": 7}, "modes_that_carry_the_most_heat": [{"branch": 3, "at": "q = (1/11, 0, 0)", "equivalent_wavevectors": 6, "frequency_cm-1": 58, "speed_km_per_s": 8.8, "lifetime_ps": 26, "percent_of_heat": 9.3}, {"branch": 2, "at": "q = (1/11, 0, 0)", "equivalent_wavevectors": 6, "frequency_cm-1": 32, "speed_km_per_s": 4.9, "lifetime_ps": 45, "percent_of_heat": 4.9}, {"branch": 2, "at": "q = (1/11, 0, 1/3)", "equivalent_wavevectors": 6, "frequency_cm-1": 47, "speed_km_per_s": 4.6, "lifetime_ps": 39, "percent_of_heat": 3.8}, {"branch": 1, "at": "q = (0, 1/11, 1/3)", "equivalent_wavevectors": 6, "frequency_cm-1": 43, "speed_km_per_s": 4.6, "lifetime_ps": 34, "percent_of_heat": 3.4}, {"branch": 2, "at": "q = (0, 1/11, 1/3)", "equivalent_wavevectors": 6, "frequency_cm-1": 48, "speed_km_per_s": 4.7, "lifetime_ps": 32, "percent_of_heat": 3.3}, {"branch": 1, "at": "q = (1/11, 0, 0)", "equivalent_wavevectors": 6, "frequency_cm-1": 26, "speed_km_per_s": 4.0, "lifetime_ps": 44, "percent_of_heat": 3.3}, {"branch": 3, "at": "q = (1/11, 0, 1/3)", "equivalent_wavevectors": 6, "frequency_cm-1": 83, "speed_km_per_s": 8.0, "lifetime_ps": 9.8, "percent_of_heat": 2.9}, {"branch": 3, "at": "q = (0, 0, 1/3)", "equivalent_wavevectors": 2, "frequency_cm-1": 62, "speed_km_per_s": 7.7, "lifetime_ps": 22, "percent_of_heat": 2.8}], "heat_capacity_weighted_anharmonic_linewidth_percent_of_frequency": 2.5, "cubic_forces_at_classical_thermal_displacements_percent_of_harmonic": 14, "four_phonon_percent_of_heat_carrying_phonons_scattering": 4, "tunnelling_percent_of_conductivity": 8}, "structure": {"cell": {"a": 5.356, "c": 14.302}, "sites": [["Ca", "3a", 0, 0, 0], ["Sc", "3a", 0, 0, 0.2195], ["Sc", "3a", 0, 0, 0.7236], ["Ti", "3a", 0, 0, 0.5177], ["O", "9b", 0.0182, 0.3345, 0.1246], ["O", "9b", 0.0786, 0.7088, 0.2828]], "relaxed_in": "r²SCAN", "starting_structure": "a calculated one from the Alexandria database"}, "ground_state": {"method": "r²SCAN", "program": "dft", "energy_above_hull_meV_per_atom": 74, "magnetic_order": "none"}, "notes_on_the_results": {"notes": ["The conductivity would be 4% higher without four-phonon scattering, and unchanged in the relaxation-time approximation.", "Our own correction for the longest sound waves, which phono3py's mesh samples poorly, gives 15% of the conductivity.", "The grains' walls are taken to scatter every phonon. The conductivity in grains includes 0.56 W/(m K) of tunnelling, which was calculated again with the walls' scattering added to the modes' widths. The values by axis within one grain include tunnelling.", "Tunnelling isn't calculated again for the mean values without four-phonon scattering and with one isotope of each element, but is held at 0.56 W/(m K).", "By the fitted force constants, the lowest optical mode at Γ is 167 cm⁻¹, moving the atoms mostly along c, with 51% of its kinetic energy on Ca, 22% on Sc (12% on Sc1), 14% on Ti and 13% on O; and the lowest mode of the waves that double the cell, at q = (1/2, 0, 1/2), is 88 cm⁻¹, with 41% of its kinetic energy on O (29% on O2 and 12% on O1), 24% on Sc (15% on Sc2), 23% on Ca and 12% on Ti. A mode can be low because its atoms are heavy, so these shares needn't show which atom is held most loosely.", "A separate calculation of its harmonic spectrum, by frozen waves, found no imaginary mode at its own wavevectors."]}, "run_times": {"this_property": ["Drawing of randomly displaced supercells: 5 s on 4 vCPUs (AMD EPYC).", "r²SCAN single point, 144 runs: from 7 s (30 atoms, 9 k-points) to 44 s (40 atoms, 12 k-points) on 4 vCPUs, summing to 47 min.", "r²SCAN single point, 2 runs (50 atoms, 12 k-points): 6 s each on 16 vCPUs (AMD EPYC).", "r²SCAN DFPT permittivity and Born charges with their ground state (10 atoms, 98 k-points, further k-points of its own for the field's response): 5 s on 16 vCPUs (AMD EPYC).", "phono3py and FourPhonon, phonon Boltzmann transport with three-phonon scattering and randomly sampled four-phonon processes, after a fit of force constants to given forces (10 atoms, 1,089 three-phonon q-points): 5.0 min on 16 vCPUs (AMD EPYC).", "Together these used 4.5 vCPU-hours."]}}